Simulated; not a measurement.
{"formula": "C11H11BrO2S", "space_group": "Cc", "property": "spin–orbit splittings at the band edges", "method": {"name": "r²SCAN with spin–orbit coupling", "program": "dft", "known_error": "In our tests on 11 semiconductors with no atom heavier than tellurium, r²SCAN's split-off energies were typically 5% under the measured ones (in Carrier and Wei, arXiv:cond-mat/0403409), while its gaps are usually too narrow, and its spin splittings have had only one test against measurement (Sakano et al., arXiv:1205.3005)."}, "notes": ["The bands, and so the gap, were made self-consistent with spin–orbit coupling, with no atom moved.", "Coordinates of k are in the reciprocal axes of the conventional cell.", "The remaining notes are on the crystal's structure and ground state.", "In a crystal of molecules, the gap in r²SCAN+rVV10 was typically 35 to 45% narrower than by G₀W₀ in our tests."], "values": {"r²SCAN_gap_without_the_coupling_eV": 3.67, "r²SCAN_gap_with_the_coupling_eV": 3.67, "valence_top_at": "zone-boundary point k = (0.5, 0.5, −0.5)", "conduction_bottom_at": "near k = (0.56, 0.48, −0.04)", "valence_spin_splitting_meV": 0, "valence_spin_splitting_coefficient_α_eV_Å": "under 0.05", "conduction_spin_splitting_meV": 0, "conduction_spin_splitting_coefficient_α_eV_Å": "under 0.05"}, "structure": {"cell": {"a": 16.711, "b": 5.011, "c": 13.472, "beta": 106.38}, "sites": [["C", "4a", 0, 0.0305, 0], ["C", "4a", 0.0091, 0.3447, 0.8663], ["C", "4a", 0.0349, 0.1014, 0.6024], ["C", "4a", 0.0429, 0.2291, 0.9634], ["C", "4a", 0.2356, 0.0774, 0.8751], ["C", "4a", 0.2944, 0.3472, 0.5954], ["C", "4a", 0.3022, 0.2631, 0.8695], ["C", "4a", 0.3103, 0.4391, 0.7955], ["C", "4a", 0.389, 0.4264, 0.3355], ["C", "4a", 0.4236, 0.4605, 0.9331], ["C", "4a", 0.4323, 0.2258, 0.3002], ["H", "4a", 0.0317, 0.3185, 0.5948], ["H", "4a", 0.0997, 0.0423, 0.6358], ["H", "4a", 0.1039, 0.2883, 0.0113], ["H", "4a", 0.1807, 0.1109, 0.8101], ["H", "4a", 0.2194, 0.1046, 0.9477], ["H", "4a", 0.2558, 0.1289, 0.3717], ["H", "4a", 0.2585, 0.3885, 0.5158], ["H", "4a", 0.298, 0.1326, 0.6094], ["H", "4a", 0.3556, 0.4408, 0.6127], ["H", "4a", 0.4074, 0.1308, 0.2258], ["H", "4a", 0.4998, 0.4534, 0.1567], ["O", "4a", 0.2317, 0.2158, 0.1546], ["O", "4a", 0.3711, 0.2702, 0.9532], ["S", "4a", 0.2357, 0.4888, 0.6758], ["Br", "4a", 0.0732, 0.3901, 0.3219]], "relaxed_in": "r²SCAN+rVV10", "starting_structure": "a measured one from the Crystallography Open Database"}, "ground_state": {"method": "r²SCAN+rVV10", "program": "dft", "energy_above_hull_meV_per_atom": 218, "magnetic_order": "none"}, "notes_on_the_results": {"notes": ["Without the coupling, neither edge is a threefold level that lies clear of the other bands, so no split-off energy is given.", "Spins at the valence edge: the band's two branches lie within 1 meV of each other. Near the zone-boundary point k = (0.5, 0.5, −0.5) they have no splitting that is linear in k, or one with a coefficient under 0.05 eV Å. The fit gives about 0.008, which is too small to be resolved here.", "Spins at the conduction edge: the band's two branches lie within 1 meV of each other. Near the zone-boundary point k = (0.5, 0.5, 0) they have no splitting that is linear in k, or one with a coefficient under 0.05 eV Å.", "The remaining notes are on the crystal's structure and ground state.", "Its volume ends 5% smaller than in the measured structure from which it began. The calculation leaves out thermal and zero-point expansion."]}, "run_times": {"this_property": ["r²SCAN single point, 2 runs (52 atoms): 12 s (25 k-points) and 33 s (80 k-points) on 16 vCPUs (Intel Xeon).", "r²SCAN single point with band energies, 2 runs (52 atoms, 25 k-points): 28 s (bands at 46 k-points) and 49 s (bands at 64 k-points) on 16 vCPUs.", "r²SCAN+SOC single point with band energies (52 atoms, 25 k-points, with a search for the band edges over many further k-points): 2.6 min on 16 vCPUs (Intel Xeon).", "Together these used 74 vCPU-minutes."]}}